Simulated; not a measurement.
{"formula": "Ba4Cu2O7", "space_group": "P2_1/c", "property": "surface energy and band edges", "of": {"face": "(1 0 -1)", "termination": "Ba, with O at 0.11 Å, O at 0.85 Å and CuO at 1.61 Å beneath it as cut"}, "method": {"name": "r²SCAN on a slab, with HSE06 for the band edges that are marked so", "program": "dft", "known_error": "In our tests on ten faces, ionisation energies were on average 0.4 eV off in HSE06 and 0.8 in r²SCAN, and up to 1.1 and 1.7 too low (MgO), and seven faces' affinities 0.3 and 0.4 eV off on average, and up to 0.9 and 1.2; the surface energy is untested."}, "notes": ["The band edges are the crystal's own, and leave out the face's states in the gap.", "The cut isn't flat, but goes round some atoms.", "The cut breaks 22.9 Ba–O (2.69 to 2.90 Å) and 3.3 Cu–O (2.37 Å) bonds per nm², for the two new faces together.", "The slab is bare and stoichiometric. A learned potential (PET-OMat) chose its cut and starting positions, from which r²SCAN relaxed it, with its middle held. A reconstruction may have been missed.", "The remaining notes are on the crystal's structure and ground state.", "In our tests on oxides and fluorides of Cu or Ag that is beyond divalent, the gap in r²SCAN was typically 45 to 65% narrower than HSE06's, which may itself be too wide."], "structure": {"cell": {"a": 7.016, "b": 5.73, "c": 11.353, "beta": 113.91}, "sites": [["Ba", "4e", 0.2869, 0.2407, 0.9387], ["Ba", "4e", 0.2871, 0.7361, 0.7051], ["Cu", "4e", 0.0002, 0.7451, 0.3838], ["O", "2a", 0, 0, 0], ["O", "4e", -0.0001, 0.0201, 0.7232], ["O", "4e", 0.2938, 0.2399, 0.6851], ["O", "4e", 0.2943, 0.743, 0.9616]], "relaxed_in": "r²SCAN", "starting_structure": "a guess, made by putting other elements into another crystal's structure, and relaxing or resizing it with learned potentials", "slab": {"atoms": 78, "thickness_A": 20.5, "surface_cell": {"a": 5.73, "b": 10.66, "gamma": 90.0}}}, "values": {"surface_energy_J_per_m2": 0.73, "ionisation_energy_eV": 3.53, "electron_affinity_eV": 2.49, "ionisation_energy_hse06_eV": 4.23, "electron_affinity_hse06_eV": 2.07, "gap_at_face_eV": 0.87, "filled_surface_states_above_valence_top_eV": 0.18, "tensile_surface_stress_averaged_over_directions_N_per_m": 1.0, "outer_atoms_move_out_from_slab_middle_A": {"Ba": -0.03}}, "ground_state": {"method": "r²SCAN", "program": "dft", "energy_above_hull_meV_per_atom": 0, "magnetic_order": "none"}, "run_times": {"this_property": ["The learned potential PET-OMat, first guess at the structure, which DFT may not use (26 atoms): 10 s on 4 vCPUs (AMD EPYC).", "The learned potential PET-OMat, screening and relaxations of candidate slabs, 4 runs: from 70 s (at most 128 atoms, 1 face) to 6.2 min (at most 128 atoms, 15 faces) on 16 vCPUs (AMD EPYC), summing to 11 min.", "r²SCAN relaxation in a fixed cell, 6 runs (cell with vacuum): from 26 s (26 atoms, 9 k-points, 5 steps) to 2.3 min (78 atoms, 12 k-points, 5 steps) on 16 vCPUs (AMD EPYC), summing to 5.8 min.", "r²SCAN single point, 10 runs: from 12 s (26 atoms, 75 k-points) to 82 s (78 atoms, 15 k-points, cell with vacuum) on 16 vCPUs (AMD EPYC), summing to 5.9 min.", "r²SCAN single point, 2 runs (26 atoms): 24 s (32 k-points) and 36 s (9 k-points, cell with vacuum) on 4 vCPUs (AMD EPYC).", "r²SCAN single point with band energies, 3 runs (cell with vacuum): from 81 s (78 atoms, 8 k-points, bands at 18 k-points) to 2.8 min (78 atoms, 15 k-points, bands at 18 k-points) on 16 vCPUs (AMD EPYC), summing to 6.2 min.", "r²SCAN single point with band energies, 2 runs (26 atoms, bands at 1 k-point): 16 s (18 k-points) and 25 s (36 k-points) on 4 vCPUs (AMD EPYC).", "HSE06 single point with band energies (26 atoms, 36 k-points, bands at 4 k-points): 34 s on 32 vCPUs (AMD EPYC).", "HSE06 single point, 3 runs (cell with vacuum): from 7.5 min (26 atoms, 9 k-points) to 2.6 h (52 atoms, 6 k-points) on 16 vCPUs (AMD EPYC), summing to 4.4 h.", "Together these used 78 vCPU-hours.", "These runs were for 3 cuts of its faces together."]}}